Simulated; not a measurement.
{"material": "Pm-3m FeRh(111) on Fm-3m Pd(111)", "family": "joints between two conductors", "design": {"substrate": "Pd", "film": "FeRh", "fit": 1}, "method": "One abrupt interface between two stoichiometric slabs in vacuum, at 0 K, with the film strained to the substrate. Indices are on the axes of each space group's standard setting. Each crystal was relaxed beforehand in r²SCAN+rVV10 in VASP. The learned potential PET-MAD ranked its faces and endings, and with D3 chose the arrangement, and but for magnetic metals and some other magnets set the film's thinning and inner displacements and each slab's far face, which DFT holds as they are. r²SCAN+rVV10 in our DFT code (PAW, 480 eV, dipole correction) relaxed up to 6 Å on each side of the interface, and the same atoms of each slab alone, for up to three pairs of endings. The values are those of the pair with the highest work of separation less the cost of its two cuts, which is the potential's less what the bare slabs gain in DFT.", "check_against_measurements": {"summary": "The works were compared with published values for 30 pairs. The 6 pairs of solid elements, whose values rest on estimated surface energies, were 0.27 J/m² off (root mean square), but the 24 of a metal on a carbide, nitride or boride, mostly measured as liquid drops and then raised by 28% (the median by which the solid metals' calculated surface energies exceed their liquids' measured surface tensions), were 1.3 J/m² too high on average, and their differences hardly beat predicting none (1.15 against 1.26 J/m²). The work functions of 41 faces, nearly all of elements, were 0.31 eV off, and 0.11 eV too low on average. Works between other compounds, and the distance, are unchecked. About a fifth of the library was added after this comparison: most of its magnets, ordered alloys and semimetals, every crystal of over 24 atoms, and those with Pr, Nd or a noble gas.", "properties": {"work of separation": {"bar": "missed, with an error in a change of 1.18 J/m², against a bar of 0.45 and 1.44 for predicting no change", "least_change_taken_as_resolved": "1.45 J/m²"}, "contact potential": {"bar": "missed, with an error in a change of 0.41 eV, against a bar of 0.30 and 0.82 for predicting no change", "least_change_taken_as_resolved": "0.45 eV"}}}, "warnings": ["r²SCAN often makes a magnetic metal's moments too large, as it may FeRh's.", "Nothing tests how far the two crystals would react in time, or whether this interface could be grown. Other faces, endings or oxygen contents can give very different values."], "caution": "Some of these results are doubtful; see the notes after them.", "substrate": {"formula": "Pd", "space_group": "Fm-3m", "lattice_lengths_A": [3.897, 3.897, 3.897], "face": "(111)", "cells_in_the_ending": 1, "outer_planes_before_relaxing": "Pd, Pd at 2.3 Å", "bare_work_function_eV": 5.33}, "film": {"formula": "FeRh", "space_group": "Pm-3m", "lattice_lengths_A": [2.984, 2.984, 2.984], "face": "(111)", "cells_in_the_ending": 1, "outer_planes_before_relaxing": "Rh, Fe at 0.9 Å, Rh at 1.7 Å, Fe at 2.6 Å", "on_the_relaxed_bare_face": "each element's outermost atom lies at a depth of 0.0 Å for Rh and 0.7 Å for Fe", "note": "The lattice lengths are the unstrained crystal's, and the bare levels the strained film's.", "bare_work_function_eV": 4.7}, "fit": "3 cells of FeRh(111) on 7 of Pd(111), with [11-2] along [2-31], in 46.0 Å² and 84 atoms; the film is strained by −0.3% and −0.3% in the plane and +0.3% along its normal", "values": {"work_of_separation_J_per_m2": 4.0, "shortest_distance_across_A": 2.48, "contact_potential_eV": -0.63}, "standard_errors": {"work_of_separation_J_per_m2": 0.04, "contact_potential_eV": 0.32, "shortest_distance_across_A": 0.08}, "definitions": {"work_of_separation_J_per_m2": "The energy to part the interface into two relaxed slabs, with the film still strained.", "shortest_distance_across_A": "The shortest distance between an atom of the substrate and one of the film.", "contact_potential_eV": "The film's work function less the substrate's, on the bare faces that join.", "standard_errors": "Rough allowances for tied endings, a field in a slab, charge in r²SCAN's bands or a semimetal's gap on the k-mesh. They aren't statistical, and leave out the method's own error."}, "search": ["the learned potential PET-MAD, with D3's dispersion, relaxed 32 placings of 2 pairs of endings, and has a work of separation of 4.01 J/m² for this one", "FeRh ends, before relaxing and in one cell of its face, in Rh, Fe at 0.9 Å, Rh at 1.7 Å, Fe at 2.6 Å", "the potential has no spin, and was given V in place of Fe", "in the search, magnetic FeRh kept its bulk's structure throughout"], "other_endings": ["in the same DFT with FeRh ending in Fe, Rh at 0.9 Å, Fe at 1.7 Å, Rh at 2.6 Å, which ranks 0.03 J/m² behind: contact potential −1.27 eV and work of separation 3.91 J/m², with a bare work function of 4.05 eV for FeRh and Fe–Pd nearest across (its joined cell's furthest atom, of Pd, moved 0.89 Å; less sure, for a change of magnetic state)", "another pair of endings ties with the first, in this ranking or in the potential's alone, so its values could have come first"], "bonding": "shortest distance across 2.48 Å (Rh–Pd, the film's atom first); contacts within 1.17 times their covalent radii and 0.7 Å of both atoms' shortest: Rh–Pd 28.2 per nm² at 2.48–3.04 Å, Fe–Pd 13.0 per nm² at 2.63–3.14 Å", "magnetism": ["bulk FeRh is ferromagnetic, with 3.4 µB on Fe and 1.1 µB on Rh and 4.4 µB for each formula unit, which came lowest from 4 collinear starts in VASP's r²SCAN before it was relaxed, by 55 meV for each magnetic atom; longer and non-collinear orders weren't tried, and the real crystal's may differ", "in our DFT code's spheres, which differ from VASP's, its magnetic atoms nearest the interface have 3.4 µB on Fe, against 3.4 µB on Fe at the bare face; inside the slab they have 3.4 µB on Fe", "with spins started as in the bulk, the joined cell has 109.8 µB, and its parts 94.0"], "moments_of_the_structures_atoms_bohr_magnetons": [0.39, 0.49, 0.47, 0.44, 0.41, 0.36, 0.39, 0.49, 0.47, 0.44, 0.39, 0.36, 0.39, 0.49, 0.47, 0.44, 0.41, 0.28, 0.38, 0.49, 0.47, 0.44, 0.39, 0.37, 0.4, 0.49, 0.47, 0.44, 0.39, 0.36, 0.38, 0.48, 0.47, 0.44, 0.37, 0.36, 0.38, 0.49, 0.47, 0.44, 0.41, 0.36, 3.52, 1.0, 3.42, 1.09, 3.46, 1.1, 3.44, 1.12, 3.43, 1.1, 3.39, 1.06, 3.43, 1.01, 3.52, 1.0, 3.42, 1.09, 3.46, 1.1, 3.44, 1.12, 3.44, 1.1, 3.39, 1.08, 3.43, 1.01, 3.52, 1.0, 3.42, 1.09, 3.46, 1.1, 3.44, 1.12, 3.43, 1.1, 3.39, 1.11, 3.44, 1.01], "structure": {"cell_A": [[-1.378, 7.16, 0.0], [-5.512, -4.773, 0.0], [0.0, 0.0, 38.4]], "symbols": "Pd Pd Pd Pd Pd Pd Pd Pd Pd Pd Pd Pd Pd Pd Pd Pd Pd Pd Pd Pd Pd Pd Pd Pd Pd Pd Pd Pd Pd Pd Pd Pd Pd Pd Pd Pd Pd Pd Pd Pd Pd Pd Fe Rh Fe Rh Fe Rh Fe Rh Fe Rh Fe Rh Fe Rh Fe Rh Fe Rh Fe Rh Fe Rh Fe Rh Fe Rh Fe Rh Fe Rh Fe Rh Fe Rh Fe Rh Fe Rh Fe Rh Fe Rh", "substrate_atoms": 42, "positions_from_the_learned_potential_A": [[-2.75, -1.59, 6.99], [-4.13, -0.8, 9.25], [-5.51, 0.0, 11.47], [-2.73, -1.59, 13.72], [-4.05, -0.86, 15.96], [-4.27, -2.42, 18.49], [-4.13, 0.8, 6.99], [-5.51, 1.59, 9.25], [0.0, 0.0, 11.47], [-4.15, 0.79, 13.72], [-5.53, 1.62, 16.0], [-5.48, -0.14, 17.97], [-1.38, 0.8, 6.99], [-2.75, 1.59, 9.25], [-4.13, 2.39, 11.47], [-1.38, 0.82, 13.72], [-2.85, 1.56, 15.96], [-2.74, -0.01, 18.65], [-2.75, 3.18, 6.99], [-4.13, 3.97, 9.25], [-4.13, -2.39, 11.47], [-2.77, 3.17, 13.68], [-4.14, 3.94, 16.0], [-4.07, 2.52, 18.49], [-5.51, 3.18, 6.99], [-5.51, -3.19, 9.25], [-1.38, 2.39, 11.47], [-5.51, 3.19, 13.74], [-5.47, -3.17, 16.0], [-6.78, 2.27, 18.5], [-5.51, -1.59, 6.99], [-1.38, 3.97, 9.25], [-2.76, 4.77, 11.47], [-5.49, -1.6, 13.68], [-1.37, 3.98, 15.79], [-1.49, 2.43, 17.96], [-1.38, 5.57, 6.99], [-1.38, -0.8, 9.25], [-2.76, 0.0, 11.47], [-1.38, 5.6, 13.68], [-1.36, -0.69, 15.97], [-2.64, 4.85, 17.97], [-1.83, 6.37, 31.41], [-3.67, 4.77, 30.54], [-5.5, 3.18, 29.68], [-1.83, 6.37, 28.82], [-3.67, 4.77, 27.95], [-5.5, 3.18, 27.09], [-1.83, 6.37, 26.22], [-3.67, 4.77, 25.36], [-5.5, 3.18, 24.5], [-1.83, 6.37, 23.63], [-3.67, 4.77, 22.77], [-5.5, 3.18, 21.9], [-1.83, 6.37, 21.04], [-3.67, 4.77, 20.18], [-3.21, 2.39, 31.41], [-5.05, 0.8, 30.54], [-1.37, 3.98, 29.68], [-3.21, 2.39, 28.82], [-5.05, 0.8, 27.95], [-1.37, 3.98, 27.09], [-3.21, 2.39, 26.22], [-5.05, 0.8, 25.36], [-1.37, 3.98, 24.5], [-3.21, 2.39, 23.63], [-5.05, 0.8, 22.77], [-1.37, 3.98, 21.9], [-3.21, 2.39, 21.04], [-5.05, 0.8, 20.18], [-4.59, -1.59, 31.41], [-0.91, 1.59, 30.54], [-2.75, 0.0, 29.68], [-4.59, -1.59, 28.82], [-0.91, 1.59, 27.95], [-2.75, 0.0, 27.09], [-4.59, -1.59, 26.22], [-0.91, 1.59, 25.36], [-2.75, 0.0, 24.5], [-4.59, -1.59, 23.63], [-0.91, 1.59, 22.77], [-2.75, 0.0, 21.9], [-4.59, -1.59, 21.04], [-0.91, 1.59, 20.18]], "relaxed_positions_A": [[-2.75, -1.59, 6.99], [-4.13, -0.8, 9.25], [-5.51, 0.0, 11.47], [-2.74, -1.59, 13.73], [-4.07, -0.82, 16.0], [-4.18, -2.41, 18.37], [-4.13, 0.8, 6.99], [-5.51, 1.59, 9.25], [0.0, 0.0, 11.47], [-4.13, 0.79, 13.73], [-5.52, 1.6, 15.99], [-5.49, -0.1, 18.07], [-1.38, 0.8, 6.99], [-2.75, 1.59, 9.25], [-4.13, 2.39, 11.47], [-1.38, 0.8, 13.73], [-2.8, 1.56, 16.0], [-2.75, 0.0, 18.8], [-2.75, 3.18, 6.99], [-4.13, 3.97, 9.25], [-4.13, -2.39, 11.47], [-2.76, 3.17, 13.7], [-4.13, 3.96, 15.99], [-4.11, 2.45, 18.37], [-5.51, 3.18, 6.99], [-5.51, -3.19, 9.25], [-1.38, 2.39, 11.47], [-5.51, 3.18, 13.73], [-5.49, -3.18, 15.99], [-6.83, 2.35, 18.38], [-5.51, -1.59, 6.99], [-1.38, 3.97, 9.25], [-2.76, 4.77, 11.47], [-5.49, -1.6, 13.7], [-1.37, 3.98, 15.85], [-1.46, 2.43, 18.07], [-1.38, 5.57, 6.99], [-1.38, -0.8, 9.25], [-2.76, 0.0, 11.47], [-1.38, 5.58, 13.7], [-1.37, -0.74, 16.0], [-2.66, 4.83, 18.08], [-1.83, 6.37, 31.31], [-3.67, 4.78, 30.44], [-5.51, 3.19, 29.58], [-1.83, 6.37, 28.71], [-3.67, 4.78, 27.85], [-5.51, 3.19, 26.99], [-1.83, 6.37, 26.12], [-3.67, 4.78, 25.28], [-5.51, 3.19, 24.38], [-1.84, 6.37, 23.55], [-3.68, 4.77, 22.7], [-5.51, 3.19, 21.89], [-1.88, 6.33, 20.82], [-3.75, 4.71, 20.3], [-3.21, 2.39, 31.31], [-5.05, 0.8, 30.44], [-1.37, 3.98, 29.58], [-3.21, 2.39, 28.71], [-5.05, 0.8, 27.85], [-1.37, 3.98, 26.99], [-3.21, 2.39, 26.12], [-5.05, 0.8, 25.28], [-1.37, 3.98, 24.38], [-3.2, 2.39, 23.55], [-5.05, 0.81, 22.7], [-1.37, 3.98, 21.85], [-3.15, 2.37, 20.82], [-5.07, 0.91, 20.3], [-4.59, -1.59, 31.31], [-0.91, 1.6, 30.44], [-2.75, 0.01, 29.58], [-4.59, -1.59, 28.71], [-0.91, 1.6, 27.85], [-2.75, 0.01, 26.99], [-4.59, -1.59, 26.12], [-0.91, 1.6, 25.28], [-2.75, 0.0, 24.37], [-4.59, -1.58, 23.54], [-0.91, 1.6, 22.7], [-2.75, 0.01, 21.84], [-4.6, -1.52, 20.81], [-0.82, 1.56, 20.3]], "largest_force_eV_per_A": 0.076}, "notes_on_the_results": {"warnings": ["Real FeRh is ferromagnetic only above about 370 K, and an antiferromagnet below that (Barton et al., Sci. Rep. 7, 44397).", "The joined cell's moment differs from its parts' by more than an interface usually changes it, so the work includes a change of magnetic state."]}, "run_times": ["structure search with the learned potential PET-MAD and D3 (84 atoms): 127 s on 16 vCPUs (Intel Xeon).", "r²SCAN+rVV10 relaxation of a slab in our DFT code, 7 runs (42 to 84 atoms): 75 to 4,173 s each on 16 vCPUs (Intel Xeon).", "r²SCAN+rVV10 single point of a slab in our DFT code, 2 runs (84 atoms): 423 to 570 s each on 60 vCPUs (AMD EPYC).", "r²SCAN+rVV10 single point of a slab in our DFT code, 3 runs (42 atoms): 93 to 223 s each on 16 vCPUs (Intel Xeon)."]}